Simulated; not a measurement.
{"step": "SiH2CH3* → SiHCH3* + H*", "face": "C54-TiSi₂(131)", "about": "Part of a network of reactions for the thermal atomic layer deposition of TiSi2 on itself. The slab was cut from the crystal at rev-vdW-DF2's lattice (a = 4.805, b = 8.267, c = 8.541 Å), and is 7.5 Å thick, with its lowest 50% of atoms held and Si and Ti outermost. In rev-vdW-DF2 its surface energy is 10% above that of the lowest face that was tried, (111), at chemical potentials midway between those of the film's equilibria with its two neighbouring solids. In rev-vdW-DF2's tests of this slab with Cl, CO and an adatom, a finer k-mesh than the energies' moved an energy of adsorption by up to 0.01 eV (0.8%), a wider cell (where the site was the same) by 0.008 eV (0.5%), and more held layers by 0.01 eV (0.7%), where the percentages are of those energies' mean size. By rev-vdW-DF2's static energies this ending would take up more Si even at the film's Si-poor limit, so a lone fragment here binds to a face that would probably be partly covered. The film is taken to be this form of the crystal, though it may grow in another, or be amorphous.", "method": "Plane-wave PAW DFT in our DFT code. rev-vdW-DF2 made the structures and vibrations, from starts that learned potentials proposed, and r²SCAN+rVV10, optB88-vdW and RPBE are single points on those structures. optB88-vdW is close kin to rev-vdW-DF2, so their agreement shows little, and RPBE has no dispersion, so it binds large fragments too weakly. A star marks what is adsorbed. Each fragment is alone in its cell on a clean face, where a film that grows is crowded and rough. Energies are electronic, with no zero-point energy unless they say so. The slab is Ti24Si48, with its lowest 36 atoms held, in a cell of 1.11 nm² by 25 Å, with a dipole correction. Its k-mesh is 2×2 shifted for structures and 3×3 shifted for energies, which are extrapolated from a Gaussian smearing of 0.2 eV. Each energy had a search for lower electronic states. rev-vdW-DF2's also tested for a magnet, and the other methods have spin only where it found one. Wavenumbers are with the slab held still, so by the reduced mass the stretch of a bond to one of its atoms is too low, by up to about half where that atom is much the lighter. Reactants and products are each at their lowest found, and apart, from runs that aren't among those timed here. Atoms count as bonded within 1.22 times the sum of their covalent radii plus 0.1 Å, and hollows of different stacking aren't told apart.", "search": "The learned potential PET-MAD began 18 scans and 40 guesses with the bonds half made, and refined the lowest, which it also tried at 24 other places. Another learned potential climbed from 32 copies of the lowest tops. DFT tried 4 of the lowest paths, and a lower one may exist. Moves between sites and conformers are taken to be faster than the step. One calculator jumped between all these structures, which is the likely cause of any warning on its trajectory's energy.", "known_errors": ["Against 15 barriers of small molecules on Ru, Rh, Ir and NiAl, derived from measurements (three are those of functionals that match molecular beams, one of them RPBE), the mean absolute error was 0.41 eV (46% of the mean size) in rev-vdW-DF2, 0.50 (55%) in r²SCAN+rVV10, 0.35 (39%) in optB88-vdW and 0.16 (18%) in RPBE. On average rev-vdW-DF2 put the 7 from the gas 0.56 eV (77%) too low, the 5 splittings on the surface 0.29 eV (31%) too low and the 3 recombinations 0.28 eV (22%) too high. In rev-vdW-DF2, 29 differences between them of over 0.2 eV (0.87 on average) were 58% off, and 86% had the right sign. So rev-vdW-DF2 missed our pass mark (0.2 eV and 25%, with differences under 50% off and 85% right in sign). RPBE met it. Trends between faces are barely tested. No measured case had a halogen, a precursor or a large ligand, or was on Mo or a silicide.", "A random 162 steps were searched again on PET-MAD alone, about three times as hard and from another seed. In rev-vdW-DF2 its top was over 0.1 eV lower (about 14% of a typical barrier) in 24, and that much higher in 11. Only 10 of the lower ones were converged saddles that lead to the products, and those were at most 0.5 eV lower.", "As a test of the program alone, VASP made r²SCAN+rVV10 single points on the same structures for 1099 steps of smaller fragments without spin. Its barriers differed from our DFT code's by a mean 0.004 eV (0.6% of their mean size), and by at most 0.03."], "outcome": "The top is a saddle that was converged on DFT's forces, with a negative curvature along its mode. DFT relaxations from its two sides gave the structures before and after it. Those could stop at 0.05 eV/Å, so either may be a shelf and no true minimum.", "top_above_the_reactants_eV": {"rev-vdW-DF2": 0.34, "r²SCAN+rVV10": 0.37, "optB88-vdW": 0.38, "RPBE": 0.35, "range": "0.04 eV, 11% of their mean size (0.04 eV without RPBE)"}, "reaction_energy_eV": {"rev-vdW-DF2": -0.06, "r²SCAN+rVV10": -0.07, "optB88-vdW": -0.05, "RPBE": -0.04, "range": "0.03 eV, of values near zero (0.02 eV without RPBE)", "signs": "agree"}, "rates": {"about": "By transition-state theory, at kT/h over the highest in free energy of the top and the two sides, with no tunnelling, diffusion or count of equivalent paths. Where two fragments meet, a constant is per site, and is to be multiplied by both coverages. The adsorbate's atoms vibrate harmonically on a rigid slab, with imaginary modes and those under 50 cm⁻¹ raised to that, which understates the entropy of what is loosely bound.", "°C": [200, 300, 400], "forward": {"rev-vdW-DF2_zero_point_change_to_the_top_eV": -0.08, "rev-vdW-DF2_prefactor_over_the_top_at_300_°C_per_s": "1.5e+13", "log10_rate_constant_per_s": {"rev-vdW-DF2": [10.3, 10.9, 11.3], "r²SCAN+rVV10": [10.0, 10.6, 11.1], "optB88-vdW": [9.9, 10.6, 11.0], "RPBE": [10.2, 10.8, 11.2], "range": [0.4, 0.3, 0.3], "range_without_RPBE": [0.4, 0.3, 0.3]}}, "backward": {"rev-vdW-DF2_zero_point_change_to_the_top_eV": -0.06, "rev-vdW-DF2_prefactor_over_the_top_at_300_°C_per_s": "8.6e+12", "log10_rate_constant_per_s": {"rev-vdW-DF2": [9.2, 9.9, 10.4], "r²SCAN+rVV10": [8.8, 9.6, 10.2], "optB88-vdW": [8.9, 9.7, 10.2], "RPBE": [9.4, 10.1, 10.6], "range": [0.6, 0.5, 0.4], "range_without_RPBE": [0.4, 0.3, 0.2]}}}, "in_rev-vdW-DF2": {"apart": {"SiH2CH3*": "Si to 3 Si and 2 Ti; H to 1 Ti (×2)", "SiHCH3*": "Si to 3 Si and 2 Ti; H to 1 Ti", "H*": "H to 2 Ti"}, "along_the_path": {"before": {"eV_against_the_top_on_the_structures_mesh": -0.35, "parting_Si5–H7_Å": 1.66, "bonded": "Si to 3 Si and 2 Ti; H to 1 Ti (×2)"}, "top": {"eV_against_the_top_on_the_structures_mesh": 0.0, "parting_Si5–H7_Å": 2.22, "bonded": "Si to 3 Si and 2 Ti; H to 1 Ti (×2)"}, "after": {"eV_against_the_top_on_the_structures_mesh": -0.24, "parting_Si5–H7_Å": 2.92, "bonded": "Si to 3 Si and 2 Ti; H to 1 Ti; H to 2 Ti"}}, "at_the_top": {"bonds_to_the_slab_Å": {"Si5–Si(s)": [2.46, 2.5, 2.53], "Si5–Ti(s)": [2.69, 2.85], "H6–Ti(s)": [1.86], "H7–Ti(s)": [1.85]}, "own_bonds_Å": {"C1–H2": 1.1, "C1–H3": 1.1, "C1–H4": 1.1, "C1–Si5": 1.89, "Si5–H6": 1.71}, "bader_charge_e": -0.59, "bader_charges_e": {"C1": -0.69, "H2": 0.03, "H3": 0.02, "H4": 0.02, "Si5": 1.09, "H6": -0.6, "H7": -0.46}, "work_function_eV": {"clean": 4.38, "with_it": 4.38}, "d_band_centre_of_the_bonded_atoms_when_clean_eV": 0.95, "largest_move_of_a_slab_atom_Å": 0.25, "wavenumbers_cm-1": "591i 89 119 150 203 224 251 459 540 674 733 767 1114 1217 1278 1388 1397 1409 2934 3015 3029", "structure_Å": "C1 0.00 0.00 3.00; H2 -1.06 0.01 3.31; H3 0.42 1.00 3.16; H4 0.54 -0.73 3.62; Si5 0.11 -0.51 1.18; H6 -0.33 -2.11 1.62; H7 2.28 -1.00 1.17; Si(s) 1.07 -1.53 -0.84; Si(s) -1.76 -0.23 -0.50; Si(s) -0.01 1.66 -0.04; Ti(s) -1.03 -2.64 -0.02; Ti(s) 2.53 0.39 -0.02"}}, "run_times": ["a search for a fragment's poses with the learned potential PET-MAD (79 atoms): 335 s on 16 vCPUs (Intel Xeon).", "a search for a step's saddles with the learned potential PET-MAD (79 atoms): 772 s on 16 vCPUs (AMD EPYC).", "rev-vdW-DF2 search for a saddle and its ends in our DFT code, with the learned potential PET-MAD choosing the steps, 2 runs (79 atoms): 964 to 1,353 s each on 16 vCPUs (Intel Xeon).", "rev-vdW-DF2 relaxation of a slab in our DFT code (72 atoms): 31 s on 16 vCPUs (AMD EPYC).", "rev-vdW-DF2 single point on a slab in our DFT code, with a search for lower electronic states, 3 runs (72 to 79 atoms): 14 to 344 s each on 16 vCPUs (AMD EPYC).", "r²SCAN+rVV10 single point on a slab in our DFT code, with a search for lower electronic states, 2 runs (72 to 79 atoms): 74 to 104 s each on 16 vCPUs (AMD EPYC).", "optB88-vdW single point on a slab in our DFT code, with a search for lower electronic states, 2 runs (72 to 79 atoms): 31 to 49 s each on 16 vCPUs (AMD EPYC, Intel Xeon).", "RPBE single point on a slab in our DFT code, with a search for lower electronic states, 2 runs (72 to 79 atoms): 24 to 40 s each on 16 vCPUs (AMD EPYC, Intel Xeon).", "searches for saddles and their ends with a learned potential, and not DFT (79 atoms): 23 s on one shared H100.", "rev-vdW-DF2 force constants of an adsorbate by finite differences in our DFT code, 2 runs (79 atoms): 178 to 755 s each on 16 vCPUs (AMD EPYC, Intel Xeon)."]}